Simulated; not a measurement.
{"material": "amorphous Si₈₄B₁₆ oxide", "nominal_atomic_percent": {"B": 5.48, "O": 65.75, "Si": 28.77}, "how_its_cells_were_made": "The learned potential PET-MAD-S 1.6 cooled 6 melts of about 101 atoms (starting temperature 4500 K) at 120 K/ps, with its pressure corrected to DFT's, to 45% of their starting temperature, and then to 300 K in a few ps. VASP, in r²SCAN+rVV10 without spin, then relaxed each glass's atoms and volume at 0 K. Springs kept the hot anions from pairing. So fast a quench leaves more disorder than a real glass has, and the composition may really crystallise or unmix.", "cell": "Number 5 of 6. One cell's values scatter about the glass's.", "atoms_in_the_cell": {"B": 6, "O": 67, "Si": 29}, "structure": {"method": "A learned potential's quench, last relaxed in r²SCAN+rVV10 by our DFT code.", "cubic_cell_side_angstrom": 11.325, "positions_angstrom": {"B": [[11.18, 1.23, 8.96], [3.68, 3.96, 9.42], [2.95, 8.89, 7.2], [10.29, 6.73, 11.06], [1.36, 0.83, 4.3], [3.22, 5.83, 11.04]], "O": [[4.56, 1.14, 2.8], [2.56, 5.37, 5.88], [10.45, 3.64, 0.61], [5.56, 10.75, 6.57], [0.74, 0.0, 3.41], [3.85, 8.2, 6.43], [7.85, 4.0, 0.77], [5.25, 6.72, 4.71], [2.19, 4.92, 3.37], [6.18, 1.78, 4.77], [1.84, 3.0, 6.69], [0.42, 6.41, 4.46], [0.71, 10.07, 1.06], [5.86, 6.82, 9.37], [9.51, 6.12, 0.67], [6.66, 11.0, 3.36], [6.92, 1.92, 2.05], [10.62, 9.63, 7.75], [2.27, 1.78, 3.88], [6.89, 8.39, 2.83], [1.07, 0.7, 5.63], [9.45, 9.98, 1.02], [9.27, 7.08, 4.12], [1.62, 8.55, 7.17], [4.78, 9.23, 4.17], [1.01, 1.09, 8.26], [5.38, 9.68, 1.33], [3.27, 4.57, 8.27], [3.43, 9.9, 7.99], [7.25, 9.3, 5.23], [6.54, 8.6, 7.65], [5.87, 4.21, 4.43], [11.01, 8.71, 5.34], [8.16, 10.64, 7.33], [4.41, 3.33, 6.27], [3.76, 4.66, 10.58], [8.78, 1.67, 0.1], [4.65, 5.38, 2.48], [5.02, 9.21, 10.2], [3.28, 3.21, 1.79], [8.46, 7.23, 8.75], [2.78, 7.4, 4.18], [2.6, 5.74, 0.92], [7.02, 10.89, 11.09], [2.31, 0.79, 1.45], [8.53, 4.89, 5.25], [9.02, 9.92, 9.75], [10.95, 8.37, 2.68], [10.0, 0.72, 8.51], [3.98, 2.62, 9.48], [9.47, 4.7, 2.81], [10.84, 7.95, 0.02], [5.26, 0.56, 8.78], [6.3, 2.32, 10.73], [7.58, 8.47, 0.24], [10.52, 6.12, 9.85], [3.42, 7.03, 10.4], [10.77, 7.03, 7.38], [11.03, 1.19, 1.34], [7.03, 3.41, 6.71], [11.21, 1.88, 10.16], [5.46, 7.2, 0.63], [3.34, 0.88, 6.95], [7.2, 5.87, 3.1], [9.18, 4.9, 7.79], [6.9, 5.99, 7.08], [4.55, 0.45, 11.15]], "Si": [[9.43, 10.55, 8.32], [1.81, 1.4, 6.89], [6.37, 8.36, 1.32], [5.44, 10.43, 11.23], [10.78, 9.05, 1.22], [5.04, 1.56, 10.05], [0.87, 0.17, 1.79], [9.77, 6.3, 8.43], [5.86, 3.13, 5.59], [6.9, 9.85, 6.71], [10.36, 2.08, 0.19], [3.05, 4.07, 6.74], [7.42, 2.43, 0.59], [0.03, 8.48, 6.92], [6.1, 1.17, 3.25], [7.93, 4.77, 6.73], [6.37, 9.51, 3.89], [3.18, 4.79, 2.11], [8.63, 5.64, 3.83], [5.72, 5.59, 3.66], [9.3, 4.61, 1.2], [6.93, 7.15, 8.21], [1.97, 6.02, 4.51], [10.77, 7.68, 4.13], [8.31, 9.88, 11.18], [3.12, 1.76, 2.47], [4.39, 11.17, 7.6], [4.94, 7.6, 10.44], [4.15, 7.9, 4.87]]}}, "density": {"method": "The volume that VASP's r²SCAN+rVV10 gave after the learned potential's quench.", "known_error": "It was 4% from the measured density (root mean square) in 45 oxide glasses and dense films.", "g_per_cm3": 2.23}, "thermal_conductivity": {"method": "Calculated by the harmonic theory of Allen and Feldman, in r²SCAN+rVV10 without spin, by our plane-wave PAW DFT code. That relaxed the cell's atoms again at its volume, to 0.003 eV/Å, and found its force constants by perturbation theory, at 500 eV and Γ. They were interpolated to 4×4×4 wavevectors, with the long-ranged forces of the Born charges. A mode's diffusivity sums its couplings to the others by the heat flux, and we gave that sum's delta function a Gaussian's standard deviation of 1.6 meV, which is four spacings of the lower half of the modes. The modes have Bose–Einstein statistics, and the structure is frozen at every temperature. Anharmonicity, the long free paths of sound waves, any electrons' heat and a film's interfaces are left out.", "known_error": "It usually reads low, and it failed its check on films. For about 55 bulk oxide glasses at room temperature, it gave a median 0.8 of the measured value, and 0.65 to 1.1 for eight in ten. About a quarter of those were measured as diffusivities, which we multiplied by our own heat capacities. For 19 oxide and nitride films the median was 0.8 too, but that range was 0.5 to 1.6, and it predicted the changes between one laboratory's films no better than assuming none. In–Zn and In–Ga–Zn oxides read 0.45 to 0.75, and no oxide of Hf or Zr could be checked. Other temperatures are nearly unchecked, and the cold values can be much lower still, as Si₃N₄'s was at 100 K.", "at_300_k_w_per_m_k": 0.875, "along_x_y_and_z_at_300_k_w_per_m_k": [0.793, 0.841, 0.99], "by_temperature_w_per_m_k": {"100 K": 0.432, "150 K": 0.598, "200 K": 0.718, "250 K": 0.807, "300 K": 0.875, "400 K": 0.97, "500 K": 1.03, "600 K": 1.07}}, "dielectric_response": {"method": "Perturbation theory in r²SCAN+rVV10 by our DFT code, on a shifted 2×2×2 mesh, with the ions' part from the harmonic modes at Γ. One soft mode can dominate that part in a cell.", "known_error": "These weren't themselves checked against measurements. In 356 oxide cells both constants were a median 2% above those of a method in VASP, whose static constant erred by about 25% against measured oxides. That one was 1.6 to 1.8 times too high for five of nine films with much La or Zr, and only 0.4 to 0.6 of the four highest measured constants, those of Nb₂O₅, SrTa₂O₆, LaLuO₃ and a bismuth borate.", "electronic_dielectric_constant": 2.17, "static_dielectric_constant": 3.79, "mean_born_charges_e": {"B": 2.3, "O": -1.59, "Si": 3.21}}, "run_times": ["r²SCAN+rVV10 relaxation, perturbation theory with a field and Allen–Feldman sums in our DFT code (102 atoms): 389 s on 16 vCPUs (AMD EPYC)."]}